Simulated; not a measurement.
{"formula": "SiO2", "space_group": "I-42d", "property": "point defect", "of": {"defect": "Al on Si's site"}, "method": {"name": "HSE06 supercell at one k-point, with the atoms held where r²SCAN left them after a search in PBEsol, and corrected for its size", "program": "VASP 6.6.1, with our DFT code for the band gap and the permittivities, and pydefect 0.10.1 for the correction", "known_error": "Only two deep acceptors' levels were checked, which were 0.06 and 0.13 eV deeper than measured; it binds localised holes less deeply than our study in r²SCAN, by up to 2 eV in the widest gaps."}, "notes": ["Charges from +1 to −1 were calculated, in a supercell of 48 atoms whose images lie 9.9 Å apart. There, at one mean-value k-point, away from Γ, VASP relaxed seven defect structures with PBEsol, and then, with r²SCAN, the best at each charge that the defect held. A relaxation stops, often at its first step in the second functional, once it is predicted to gain under 4 meV more in the first or 8 meV in the second, and that gain is counted. One that runs out of steps may have up to 50 meV left. The size correction (after Kumagai and Oba) uses a static permittivity of 3.7 to 3.9 by axis.", "Only the nearest neighbours are listed, so longer bonds may be left out.", "The remaining notes are on the crystal's structure and ground state.", "A real form can lie above another if it is made at high pressure or temperature. DFT can also misrank two forms, as r²SCAN puts rutile above anatase, and hcp Co above bcc.", "The gap in r²SCAN is typically 20 to 30% too narrow, by our tests."], "caution": "Some of these results are doubtful; see the notes after them.", "structure": {"cell": {"a": 4.951, "c": 7.315}, "sites": [["Si", "4a", 0, 0, 0], ["O", "8d", 0.0972, 0.25, 0.125]], "relaxed_in": "r²SCAN", "starting_structure": "a calculated one from the Materials Project"}, "values": {"host_band_gap_eV": 7.71, "stable_charges": [0, -1], "further_charges_may_be_stable": true, "transition_levels": [{"charges": "0/-1", "above_valence_band_eV": 1.61, "below_conduction_band_eV": 6.1}]}, "ground_state": {"method": "r²SCAN", "program": "our DFT code", "energy_above_hull_meV_per_atom": 6, "magnetic_order": "none"}, "notes_on_the_results": {"notes": ["VASP then ran HSE06 on two of the defect's structures and on the perfect cell, with the atoms held. Those are the states that were stable in r²SCAN or might become so, and the hybrid hasn't tested any other charge. The valence-band top is the perfect cell's highest level, moved by r²SCAN's step from its k-point to the true top, and the gap of 7.7 eV is HSE06's by our DFT code.", "As the Fermi level rises through the gap, the defect's charge goes from 0 to −1. (0/−1) lies 1.61 eV above the valence-band top and 6.10 eV below the conduction-band bottom. No positive state was found to be stable in the gap (but no starting structure put a second hole into the first one's distortion).", "Counting from the valence-band top, the study from r²SCAN's energies, in the same gap, has (0/−1) at 2.98 eV. That study's energy at a charge of 0 isn't plain r²SCAN's, whose self-interaction tends to spread a carrier. The trapped hole's energy is taken from its orbital, as calculated in the same structure without that carrier.", "At a charge of −1, it has 4 O at 1.73 Å, where Si had 4 O at 1.61 Å. At a charge of 0, with one unpaired electron and 69% of the atoms' spin on one O, it has 4 O at 1.70 to 1.84 Å, where Si had 4 O at 1.61 Å, and lies 0.3 Å off the site.", "With self-interaction taken out, the study in r²SCAN traps a hole 2.98 eV from the valence-band top, at a charge of 0. Methods can differ by half an eV or more on such a carrier, even on one structure.", "At a charge of +1 at least one starting structure didn't settle, or rearranged the whole cell, and is left out.", "HSE06 often makes so wide a gap too narrow, by a few tenths of an eV or, in the widest, by over 2 eV, so levels may lie further from one edge or both than is given, and one just inside the true gap may be missed.", "The remaining notes are on the crystal's structure and ground state.", "The crystal lies 6 meV per atom above another structure of this formula, a measured one (COD 9005017) in space group P3_221."]}, "run_times": {"this_property": ["Our DFT code, r²SCAN single point (6 atoms, 5×5×5 k-mesh): 5 s on 4 vCPUs (AMD EPYC).", "Our DFT code, HSE06 single point (6 atoms, 75 k-points): 6 s on 16 vCPUs (AMD EPYC).", "Our DFT code, r²SCAN single point with band energies (6 atoms, 6×6×6 k-mesh, bands at 4 k-points): 5 s on 4 vCPUs (AMD EPYC).", "Our DFT code, r²SCAN DFPT Γ-point phonons, permittivity and Born charges with their ground state (6 atoms, 5×5×5 k-mesh, further k-points of its own for the field's response): 15 s on 4 vCPUs (AMD EPYC).", "pydefect, finite-size charge corrections, 14 runs: 1 to 4 s each on 4 vCPUs, summing to 32 s.", "Its runs, timed or not, include those on the perfect crystal, and the semilocal search for the defect's structures."]}}